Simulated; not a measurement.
{"formula": "Ca2CuAuP2", "space_group": "P-6m2", "property": "electric field gradients and quadrupole couplings", "method": {"name": "r²SCAN", "program": "dft", "known_error": "These runs use's own PAW data, which differ from the ground state's."}, "notes": ["The gradients are for atoms at rest. Vzz is the tensor's principal value of largest size. A coupling is the size of eQVzz/h, for the isotope's tabulated quadrupole moment Q (Stone, IAEA, INDC(NDS)-0833, 2021). A site's number counts its element's sites in the structure's order.", "Spin–orbit coupling is left out, which can move the gradients at and beside Au. In our tests it moved some heavy elements' by next to nothing, and Bi's in Bi₂Se₃ by over half."], "caution": "Some of these results are doubtful; see the notes after them.", "values": {"sites": {"Ca": {"Vzz_1e21_V_per_m2": -0.28, "asymmetry": 0.0, "isotope": "43Ca", "quadrupole_coupling_size_MHz": 0.273, "highest_NQR_line_MHz": 0.058}, "Cu": {"Vzz_1e21_V_per_m2": 9.36, "asymmetry": 0.0, "isotope": "63Cu", "quadrupole_coupling_size_MHz": 49.8, "highest_NQR_line_MHz": 24.9}, "Au": {"Vzz_1e21_V_per_m2": 60.5, "asymmetry": 0.0, "Vzz_axis": "along c", "isotope": "197Au", "quadrupole_coupling_size_MHz": 800, "highest_NQR_line_MHz": 400}, "P1": {"Vzz_1e21_V_per_m2": -4.23, "asymmetry": 0.0}, "P2": {"Vzz_1e21_V_per_m2": -2.7, "asymmetry": 0.0}}}, "structure": {"cell": {"a": 4.152, "c": 7.914}, "sites": [["Ca", "2g", 0, 0, 0.2454], ["Cu", "1c", "1/3", "2/3", 0], ["Au", "1f", "2/3", "1/3", 0.5], ["P", "1d", "1/3", "2/3", 0.5], ["P", "1e", "2/3", "1/3", 0]], "relaxed_in": "r²SCAN", "starting_structure": "a calculated one from the Open Quantum Materials Database"}, "ground_state": {"method": "r²SCAN", "program": "dft", "energy_above_hull_meV_per_atom": 28, "magnetic_order": "none"}, "notes_on_the_results": {"notes": ["By Löwdin's projections in the DFT code, Au's d orbitals hold 9.59 electrons, and dxy + dx²−y² − (dxz + dyz)/2 − dz² is −0.06, with z along the axis of Vzz. These counts move charge from anions to cations, so they compare only between sites with like neighbours, and to about 0.03 electron. A positive imbalance makes Vzz more positive, but uneven p orbitals, which aren't counted, often outweigh it.", "The gradient at Au is less sure than the known error says. Those of linear gold(I) were 11 to 38% too small, and those of square-planar gold(III) up to 1.9 mm/s off, most of all where the measured one is near zero.", "At Ca, Cu, P1 and P2, a coarser mesh of k-points may change the gradient by up to a quarter, or by 0.04 × 10²¹ V/m² where it is small."]}, "run_times": {"this_property": ["r²SCAN single point with electric field gradients (6 atoms, 4,400 k-points): 27 s on 4 vCPUs (Intel Xeon).", "r²SCAN single point with electric field gradients on a coarser k-mesh as a check (6 atoms, 1,800 k-points): 13 s on 4 vCPUs (Intel Xeon).", "r²SCAN single point (6 atoms, 1,008 k-points): 19 s on 4 vCPUs (AMD EPYC).", "Together these used 3.9 vCPU-minutes."]}}